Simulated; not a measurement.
{"formula": "Ba2Mn2PuN6", "space_group": "R-3m", "property": "plasma frequency and Fermi velocity", "method": {"name": "r²SCAN", "program": "The DFT code and BoltzTraP2 26.3.1", "known_error": "In our tests on 28 metals, its plasma frequencies missed the measured ones by 13% in the median and were mostly too high, most of all in the magnets Fe and FeSn, at 1.7 and 2.6 times the measured."}, "notes": ["BoltzTraP2 interpolated the bands from 1404 irreducible k-points. The sums over the Fermi surface are at 300 K, without spin–orbit coupling. The plasma frequency is Drude's, unscreened. All electrons are taken to have one mean free path λ, which isn't calculated. Correlations that make electrons heavier are left out.", "In reality an actinide's 5f bands are much changed by spin–orbit coupling and by correlation, which are left out, so these figures are only a rough guide wherever those bands reach the Fermi level.", "These are the figures of the magnetic order that is given, and can change much with that order.", "The remaining notes are on the crystal's structure and ground state.", "A partly filled 5f shell has several states in r²SCAN, and a calculation can end in one that is up to 0.1 eV per atom above the lowest, with another gap and another ranking of the magnetic orders. In our tests, r²SCAN's volumes for metals with moments on plutonium ran from 6% too small to 10% too large.", "The ground state's moments on plutonium are the spins alone, without the orbital moments that spin–orbit coupling brings. The real moments on plutonium, and their order, may be quite different, and in many such metals they vanish.", "DFT can miss strong correlation in the 5f bands of plutonium, so the real states at the Fermi level may be quite different.", "r²SCAN can give a metal moments that are too large, or that the real one lacks, and can choose the wrong order."], "caution": "Some of these results are doubtful; see the notes after them.", "structure": {"cell": {"a": 5.97, "c": 17.136}, "sites": [["Ba", "6c", 0, 0, 0.2298], ["Mn", "6c", 0, 0, 0.431], ["Pu", "3a", 0, 0, 0], ["N", "18h", 0.1597, 0.8403, 0.5894]], "relaxed_in": "r²SCAN", "starting_structure": "a calculated one from the Alexandria database"}, "values": {"plasma_frequency_eV": 0.6, "rms_fermi_velocity_1e5_m_per_s": 1.32, "resistivity_times_mean_free_path_1e-16_ohm_m2": 222, "lowest_plasma_frequency_eV": 0.08, "highest_plasma_frequency_eV": 0.73, "resistivity_times_mean_free_path_along_best_axis_1e-16_ohm_m2": 150, "resistivity_times_mean_free_path_along_worst_axis_1e-16_ohm_m2": null}, "ground_state": {"method": "r²SCAN", "program": "dft", "energy_above_hull_meV_per_atom": 67, "magnetic_order": "antiferromagnetic"}, "notes_on_the_results": {"notes": ["The plasma frequency is 0.73 eV in the ab plane and 0.08 along c, with a root mean square of 0.60. On their own k-mesh, these sums have 0.13 states per eV and atom at the Fermi level.", "The resistivity times λ is 150 × 10⁻¹⁶ Ω m² in the ab plane and 5600 along c, with a harmonic mean of 222. A product of over 999 isn't given as a value, since it is only rough, and the k-mesh's noise can make it far too low.", "A plasma frequency under 0.2 eV may be mostly the k-mesh's noise.", "In this method it has few carriers, whose number rests on a slight overlap of the bands, so these figures are only rough.", "The remaining notes are on the crystal's structure and ground state.", "The Mn ions lie on a symmetry axis and, by a rough count from the net moment, may have their d level partly filled, and no run started from a Jahn–Teller distortion that alternates from ion to ion. So r²SCAN could have missed a gap that needs such a distortion, or an order of the orbitals or charges.", "The ground state's bands, in r²SCAN, touch or overlap only slightly, and that functional can close a real gap.", "Spin–orbit coupling takes the ground state's density of states at the Fermi level from 0.12 to 0.17 per eV per atom."]}, "run_times": {"this_property": ["r²SCAN single point with band energies, 11 runs (22 atoms, 338 k-points, spin-polarised): from 94 s (bands at 35 k-points) to 6.4 min (bands at 468 k-points) on 16 vCPUs (Intel Xeon), summing to 41 min.", "BoltzTraP2, band interpolation and Boltzmann transport, 5 runs (22 atoms): from 4 s (10 bands, 35 irreducible k-points) to 14 s (12 bands, 1,404 irreducible k-points) on 4 vCPUs (Intel Xeon), summing to 31 s.", "Together these used 11 vCPU-hours."]}}